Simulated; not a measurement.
{"formula": "CrCoIr2", "space_group": "Cmcm", "property": "magnetic moments under pressure", "method": {"name": "r²SCAN, from cells of slightly less and more volume with the shape and atoms relaxed, at 0 K", "program": "dft", "known_error": "In our tests of r²SCAN on three strongly magnetic metals, the net moment's fall with pressure was within 12% of the measured one in two of them, but three times too small in YFe₂, and in 29 crystals whose d ln m/d ln V was 1 or more, another meta-GGA found no magnetic order in half, and typically differed by a factor of two in the rest."}, "notes": ["The values leave out spin–orbit coupling.", "The remaining notes are on the crystal's structure and ground state.", "r²SCAN puts the magnetic metals Cr, Fe and Co too low in energy beside many of their compounds, so one that has been made can seem unstable, most of all where that element is among its competing phases.", "r²SCAN can give a metal moments that are too large, or that the real one lacks, and can choose the wrong order."], "values": {"log_moment_slope_with_log_volume": 1.99, "hydrostatic_bulk_modulus_GPa": 231}, "structure": {"cell": {"a": 5.457, "b": 9.062, "c": 4.238}, "sites": [["Cr", "4c", 0, 0.1609, 0.25], ["Co", "4c", 0, 0.6651, 0.25], ["Ir", "8g", 0.2455, 0.4087, 0.25]], "relaxed_in": "r²SCAN", "starting_structure": "a calculated one from the Open Quantum Materials Database"}, "ground_state": {"method": "r²SCAN", "program": "dft", "energy_above_hull_meV_per_atom": 49, "magnetic_order": "ferrimagnetic"}, "notes_on_the_results": {"notes": ["With 2% less and more volume (steps of 0.02 in ln V), and the shape and atoms relaxed, in the same magnetic order, the pressure changes by +4.81 and −4.43 GPa, which is a bulk modulus of 231 GPa. Each 1% of volume changes a by 0.39%, b by 0.26% and c by 0.35%.", "The integral of the spin density's size, which is 1.50 μB per atom, changes by −4.16% when squeezed and by +3.81% when stretched, so d ln m/d ln V is 1.99. The net moment changes by 0.000 and −0.001 μB per formula unit."]}, "run_times": {"this_property": ["r²SCAN relaxation in a fixed cell, 6 runs (8 atoms, 864 k-points, spin-polarised): from 13 s (2 steps) to 33 s (3 steps) on 16 vCPUs, summing to 2.5 min."]}}